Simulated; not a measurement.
{"formula": "CaPd4CuSn2", "space_group": "R-3m", "property": "optical response and colour of a metal", "method": {"name": "r²SCAN", "program": "dft", "known_error": "In our tests on 21 metals, its reflectance near 633 nm missed the measured one by 4 percentage points in the median, but by 19 to 28 in copper, TiN and AuAl₂, and in an earlier test by 38 in VN."}, "notes": ["The spectrum is that of independent particles, without local fields or spin–orbit coupling. The free electrons' damping isn't calculated, but taken as 0.1 eV. The transitions between bands are smeared by 0.1 eV, and their lifetimes, which would smooth peaks and dips, are left out.", "A reflectance is a flat surface's at normal incidence, and the colour is that of its mirror reflection in daylight. They and ε are means over polarisations. The film is free-standing and has that mean ε, and the sunlight is AM1.5G. The sphere is far smaller than the wavelength, and a value for a range is a mean over photon energy.", "The lowest plasmon is taken as the first energy at which ε₁ rises through zero with an ε₂ under 2, or under 5 if that zero is sharp. The strongest peak of energy loss can lie far higher. Over 8 eV ε₁ often grazes zero, so the plasmon can be many eV wide, and another zero could have counted. Its energy hasn't been tested against measurement."], "structure": {"cell": {"a": 4.506, "c": 24.533}, "sites": [["Ca", "3a", 0, 0, 0], ["Pd", "6c", 0, 0, 0.1304], ["Pd", "6c", 0, 0, 0.3979], ["Cu", "3b", 0, 0, 0.5], ["Sn", "6c", 0, 0, 0.2424]], "relaxed_in": "r²SCAN", "starting_structure": "a calculated one from the Alexandria database"}, "values": {"unscreened_plasma_energy_of_free_electrons_eV": 5.94, "least_unscreened_plasma_energy_over_polarisations_eV": 4.73, "polarisation_of_plasmon_and_onset": "across c", "lowest_plasmon_eV": 12.27, "interband_onset_eV": null, "reflectance_percent": {"450 nm": 42, "550 nm": 52, "633 nm": 57, "650 nm": 58}, "permittivity_at_633_nm": {"ε1": -4.5, "ε2": 11}, "interband_ε2": {"0.5 eV": 39, "0.75 eV": 14, "1 eV": 11, "1.25 eV": 11, "1.5 eV": 11, "2 eV": 10, "3 eV": 7.3, "5 eV": 5.3}, "plasmonic_quality_−ε1/ε2_at_633_nm": 0.42, "colour_CIELAB": {"L*": 77, "a*": 1, "b*": 10, "C*": 10}, "sunlight_absorbed_by_an_opaque_piece_percent": 35, "daylight_through_a_10_nm_film_percent": 40, "width_of_hyperbolic_range_eV": 0.0, "absorption_of_a_small_sphere_in_water_um2_per_um3": {"400 to 700 nm": 29, "700 to 1350 nm": 6.4}, "mean_interband_ε2_from_800_to_2500_nm": 14}, "ground_state": {"method": "r²SCAN", "program": "dft", "energy_above_hull_meV_per_atom": 49, "magnetic_order": "none"}, "notes_on_the_results": {"notes": ["The free electrons' plasma energy is 5.94 eV (6.5 across c and 4.7 along c). The plasmon is given for light polarised across c, where the crystal conducts best. That polarisation's ε₁ first rises through zero at 2.97 eV, but with an ε₂ of 6.8 that is too damped to count as a plasmon. The lowest zero that is sharp, or has little loss, is the plasmon at 12.27 eV.", "For light polarised across c, the ε₂ of the transitions between bands is already over 1 at 0.3 eV, the lowest energy that is looked at, so no onset is given. A clear window, in which it stays under 1 just above the plasmon, is looked for only where the plasmon lies under 5 eV.", "At 633 nm, depending on the polarisation, it reflects 60% across c and 52% along c, a contrast of 8 points.", "The absorption of a small sphere of it in water has no strong, clear peak between 0.5 and 5 eV, but rises to 71 μm² per μm³ by 5 eV. The sphere's plasmon needs ε₁ near −3.5 and a small ε₂.", "From 4.28 eV to 6.39 eV, ε₁ is negative for one polarisation and positive for another, and that is the widest of several such stretches. But to count as hyperbolic it has to be larger in size than ε₂ in both, and no such range is 0.05 eV wide. Within that stretch it comes nearest at 5.50 eV, where ε is −1.1 + 5.3i across c and 0.91 + 4.4i along c."]}, "run_times": {"this_property": ["r²SCAN single point with independent-particle optics (8 atoms, 500 k-points, 134 bands, k·p interpolation between the k-points): 2.4 min on 4 vCPUs (Intel Xeon)."]}}